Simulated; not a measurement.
{"formula": "Fe2NiB2", "space_group": "Cmmm", "property": "altermagnetism and spin splitting", "method": {"name": "r²SCAN", "program": "dft", "known_error": "Its classing of a given order agreed with a second analysis for all 137 antiferromagnets in our tests, so it is as sure as the calculated order and structure."}, "notes": ["The remaining notes are on the crystal's structure and ground state.", "r²SCAN puts the magnetic metals Cr, Fe and Co too low in energy beside many of their compounds, so one that has been made can seem unstable, most of all where that element is among its competing phases.", "r²SCAN can give a metal moments that are too large, or that the real one lacks, and can choose the wrong order."], "structure": {"cell": {"a": 2.93, "b": 10.185, "c": 2.923}, "sites": [["Fe", "4i", 0, 0.1423, 0], ["Ni", "2c", 0.5, 0, 0.5], ["B", "4j", 0, 0.2993, 0.5]], "relaxed_in": "r²SCAN", "starting_structure": "a calculated one from the Alexandria database"}, "values": {"is_altermagnet": false, "largest_spin_moment_within_a_sphere_μB": 2.18}, "ground_state": {"method": "r²SCAN", "program": "dft", "energy_above_hull_meV_per_atom": 106, "magnetic_order": "antiferromagnetic"}, "notes_on_the_results": {"notes": ["In the calculated order, spins are parallel out to 2.64 Å, and opposed in all of the Fe–Fe pairs at 2.90 Å and in none at 2.93 Å. The real crystal's pattern can be another.", "It isn't an altermagnet, since a translation takes one spin's atoms to the other's, which makes the two spins' bands the same at every k-point. None of the orders that were searched is one."]}}